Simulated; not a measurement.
{"material": "amorphous B₄₂H₂₃Si₂₃N₁₂ at 1.703 g/cm³", "nominal_atomic_percent": {"B": 42.0, "H": 23.0, "N": 12.0, "Si": 23.0}, "how_its_cells_were_made": "Learned potentials (NEPs) cooled 6 melts of about 118 atoms (starting temperature 2500 to 2800 K) at 5.4 to 24 K/ps, at the stated density. Of several coolings of each, the amorphous one of lowest energy was annealed by the learned potential PET-MAD. The amorphous ones were 6 from NEP89. VASP, in r²SCAN+rVV10 without spin, then relaxed each glass's atoms at 0 K. Springs hindered gas molecules from forming while it was hot. The density is an input. So fast a quench leaves far more dangling bonds than a real film has, and the composition may really crystallise or unmix.", "cell": "Number 6 of 6. One cell's values scatter about the glass's.", "atoms_in_the_cell": {"B": 52, "H": 28, "N": 14, "Si": 28}, "structure": {"method": "A learned potential's quench, last relaxed in r²SCAN+rVV10 by our DFT code.", "cubic_cell_side_angstrom": 11.532, "positions_angstrom": {"B": [[5.97, 10.78, 1.66], [5.49, 10.7, 10.78], [6.48, 9.57, 5.85], [2.49, 8.05, 11.28], [11.12, 10.74, 7.89], [4.94, 10.17, 5.72], [1.5, 1.31, 3.94], [1.78, 5.29, 0.4], [3.4, 5.87, 8.48], [10.52, 0.19, 6.55], [4.39, 11.26, 4.62], [0.93, 2.78, 3.09], [3.58, 9.51, 6.48], [7.26, 9.34, 9.69], [1.15, 1.19, 9.94], [6.01, 2.57, 10.93], [1.63, 3.75, 5.43], [1.36, 7.55, 10.02], [3.72, 4.57, 9.66], [3.44, 9.79, 4.83], [0.62, 1.02, 5.47], [4.67, 1.46, 7.88], [9.17, 7.58, 9.18], [2.39, 4.23, 10.74], [10.08, 0.61, 8.19], [2.05, 0.45, 6.59], [3.72, 5.35, 11.42], [0.98, 5.64, 10.32], [6.7, 8.74, 3.18], [0.05, 3.72, 4.52], [0.6, 11.03, 6.39], [3.96, 7.12, 11.18], [0.29, 2.66, 5.81], [3.41, 1.29, 6.73], [3.62, 2.83, 2.72], [7.0, 10.1, 8.24], [8.53, 7.47, 10.96], [1.24, 6.93, 0.15], [11.37, 1.97, 4.2], [4.42, 6.28, 9.82], [2.11, 4.79, 9.01], [7.45, 7.71, 4.61], [3.43, 11.16, 5.9], [2.09, 2.01, 5.64], [6.7, 3.92, 0.04], [2.8, 6.71, 0.85], [1.62, 6.42, 8.8], [2.53, 2.77, 4.05], [1.56, 4.21, 3.8], [11.33, 0.12, 9.38], [8.11, 8.01, 6.91], [3.12, 7.64, 9.55]], "H": [[1.63, 3.98, 8.28], [2.95, 9.29, 3.86], [2.01, 4.57, 6.18], [5.67, 4.77, 4.05], [5.01, 7.57, 0.33], [0.55, 8.38, 9.73], [4.48, 6.82, 6.91], [4.54, 4.84, 0.59], [3.08, 6.89, 2.0], [0.71, 10.05, 5.71], [2.48, 9.18, 0.11], [1.98, 5.26, 3.39], [9.07, 10.88, 3.29], [0.82, 2.56, 1.9], [9.68, 11.37, 5.78], [1.86, 0.37, 3.3], [1.0, 6.65, 7.8], [3.32, 3.68, 1.93], [0.29, 7.34, 0.74], [0.47, 10.76, 0.7], [10.68, 9.64, 7.99], [10.3, 1.55, 3.87], [9.78, 6.82, 7.36], [3.5, 5.58, 6.35], [7.0, 4.87, 10.87], [2.86, 8.8, 5.74], [8.18, 1.45, 4.05], [5.58, 6.41, 9.55]], "N": [[5.17, 11.28, 0.54], [7.89, 7.06, 5.79], [9.59, 6.7, 10.33], [7.3, 7.37, 3.2], [6.65, 0.21, 2.51], [9.17, 7.51, 7.79], [8.32, 8.45, 9.94], [7.74, 7.4, 0.61], [3.95, 6.0, 7.15], [4.53, 1.86, 2.25], [6.92, 9.05, 4.57], [6.34, 9.51, 10.8], [6.17, 9.36, 1.98], [7.3, 9.22, 7.0]], "Si": [[5.2, 11.06, 8.76], [1.65, 11.19, 8.41], [8.33, 5.36, 5.73], [8.08, 0.34, 8.54], [2.55, 2.17, 10.92], [4.73, 1.49, 0.52], [4.85, 2.88, 9.31], [8.31, 3.65, 7.45], [10.54, 6.44, 2.71], [8.32, 0.51, 2.72], [7.77, 1.67, 10.54], [7.05, 4.19, 4.07], [9.27, 3.43, 9.69], [11.32, 0.22, 11.35], [8.22, 6.52, 2.05], [9.44, 1.41, 0.73], [11.2, 2.26, 9.18], [3.41, 9.46, 8.47], [10.26, 5.17, 4.5], [10.35, 2.39, 7.08], [0.43, 4.73, 1.85], [7.69, 4.31, 1.78], [6.4, 8.45, 0.57], [6.71, 1.86, 7.33], [5.36, 0.93, 3.47], [9.84, 3.78, 0.97], [10.48, 5.25, 10.49], [6.77, 2.06, 4.96]]}}, "density": {"method": "It's an input.", "g_per_cm3": 1.7}, "pressure": {"method": "The static pressure at that density, in r²SCAN+rVV10 by our DFT code.", "known_error": "It was within 1.5 GPa of VASP's in 19 films. It depends on the quench, and isn't a prediction of a deposited film's stress.", "gpa": -1.6}, "thermal_conductivity": {"method": "Calculated by the harmonic theory of Allen and Feldman, in r²SCAN+rVV10 without spin, by our plane-wave PAW DFT code. That relaxed the cell's atoms again at its volume, to 0.003 eV/Å, and found its force constants by perturbation theory, at 500 eV and the k-point (¼, ¼, ¼). They were interpolated to 4×4×4 wavevectors. The long-ranged forces of the Born charges are left out in this cell, where the filled and empty levels at that k-point, which may be a defect's, lie within 0.5 eV, and the levels there are smeared by 0.05 eV. A mode's diffusivity sums its couplings to the others by the heat flux, and we gave that sum's delta function a Gaussian's standard deviation of 1.6 meV, which is four spacings of the lower half of the modes. The modes have Bose–Einstein statistics, and the structure is frozen at every temperature. Anharmonicity, the long free paths of sound waves, any electrons' heat and a film's interfaces are left out.", "known_error": "It failed its check, and can read far too low. For 17 films of silicon nitride, silicon and carbon at room temperature, it gave a median 0.7 of the measured value, and 0.4 to 1.0 for eight in ten. It told them apart no better than one constant does. Hydrogenated silicon came out at a third of the measured value, and a bulk diamond-like carbon at under a tenth. Three carbon films read 0.8 to 1.5 at room temperature, and 0.4 to 0.9 at 100 K.", "at_300_k_w_per_m_k": 0.547, "along_x_y_and_z_at_300_k_w_per_m_k": [0.491, 0.492, 0.659], "by_temperature_w_per_m_k": {"100 K": 0.288, "150 K": 0.395, "200 K": 0.465, "250 K": 0.513, "300 K": 0.547, "400 K": 0.591, "500 K": 0.616, "600 K": 0.632}}, "run_times": ["r²SCAN+rVV10 relaxation, perturbation theory and Allen–Feldman sums in our DFT code (122 atoms): 633 s on 16 vCPUs (AMD EPYC)."]}